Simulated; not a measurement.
{"formula": "AgAlSi3O8", "space_group": "P-1", "property": "electric field gradients and quadrupole couplings", "method": {"name": "r²SCAN", "program": "dft", "known_error": "In our tests on 74 crystals, 83 quadrupole couplings of various elements lay typically 10% from the measured ones, and within 25% four times in five, though small ones can be far off."}, "notes": ["The gradients are for atoms at rest. Vzz is the tensor's principal value of largest size. A coupling is the size of eQVzz/h, for the isotope's tabulated quadrupole moment Q (Stone, IAEA, INDC(NDS)-0833, 2021). A site's number counts its element's sites in the structure's order.", "The remaining notes are on the crystal's structure and ground state.", "r²SCAN puts Cu's and Ag's filled d levels too high, so such a compound's gap is typically 0.8 to 1.5 eV too narrow, and can close."], "caution": "Some of these results are doubtful; see the notes after them.", "values": {"sites": {"Ag": {"Vzz_1e21_V_per_m2": 8.4, "asymmetry": 0.73}, "Al": {"Vzz_1e21_V_per_m2": -0.71, "asymmetry": 0.2, "Vzz_axis": "at 24° to its shortest bond (to O)", "isotope": "27Al", "quadrupole_coupling_size_MHz": 2.53, "highest_NQR_line_MHz": 0.753}, "Si1": {"Vzz_1e21_V_per_m2": -1.72, "asymmetry": 0.83}, "Si2": {"Vzz_1e21_V_per_m2": -1.4, "asymmetry": 0.84}, "Si3": {"Vzz_1e21_V_per_m2": -2.51, "asymmetry": 0.69}, "O1": {"Vzz_1e21_V_per_m2": 5.99, "asymmetry": 0.19, "isotope": "17O", "quadrupole_coupling_size_MHz": 3.71, "highest_NQR_line_MHz": 1.1}, "O2": {"Vzz_1e21_V_per_m2": 5.81, "asymmetry": 0.79, "isotope": "17O", "quadrupole_coupling_size_MHz": 3.6, "highest_NQR_line_MHz": 0.985}, "O3": {"Vzz_1e21_V_per_m2": 8.48, "asymmetry": 0.36, "isotope": "17O", "quadrupole_coupling_size_MHz": 5.25, "highest_NQR_line_MHz": 1.54}, "O4": {"Vzz_1e21_V_per_m2": 9.52, "asymmetry": 0.04, "isotope": "17O", "quadrupole_coupling_size_MHz": 5.89, "highest_NQR_line_MHz": 1.77}, "O5": {"Vzz_1e21_V_per_m2": 5.91, "asymmetry": 0.46, "isotope": "17O", "quadrupole_coupling_size_MHz": 3.66, "highest_NQR_line_MHz": 1.06}, "O6": {"Vzz_1e21_V_per_m2": 7.5, "asymmetry": 0.73, "isotope": "17O", "quadrupole_coupling_size_MHz": 4.64, "highest_NQR_line_MHz": 1.28}, "O7": {"Vzz_1e21_V_per_m2": 5.77, "asymmetry": 0.93, "isotope": "17O", "quadrupole_coupling_size_MHz": 3.57, "highest_NQR_line_MHz": 0.954}, "O8": {"Vzz_1e21_V_per_m2": 9.22, "asymmetry": 0.12, "isotope": "17O", "quadrupole_coupling_size_MHz": 5.71, "highest_NQR_line_MHz": 1.71}}}, "structure": {"cell": {"a": 7.18, "b": 7.504, "c": 7.762, "alpha": 114.36, "beta": 108.44, "gamma": 99.65}, "sites": [["Ag", "2i", 0.1583, 0.2852, 0.2653], ["Al", "2i", 0.2044, 0.8412, 0.1758], ["Si", "2i", 0.24, 0.1877, 0.8182], ["Si", "2i", 0.3094, 0.5874, 0.8043], ["Si", "2i", 0.3629, 0.8064, 0.5649], ["O", "2i", 0.0379, 0.1293, 0.8571], ["O", "2i", 0.1804, 0.703, 0.9202], ["O", "2i", 0.2264, 0.339, 0.7166], ["O", "2i", 0.262, 0.9798, 0.6606], ["O", "2i", 0.2812, 0.7174, 0.3182], ["O", "2i", 0.2783, 0.6095, 0.5969], ["O", "2i", 0.3855, 0.0952, 0.3071], ["O", "2i", 0.4433, 0.3113, 0.0425]], "relaxed_in": "r²SCAN", "starting_structure": "a calculated one from the Materials Project"}, "ground_state": {"method": "r²SCAN", "program": "dft", "energy_above_hull_meV_per_atom": 16, "magnetic_order": "none"}, "notes_on_the_results": {"notes": ["By Löwdin's projections, Al's p orbital along the axis of Vzz holds 0.40 electrons, and the two across it 0.38 each on average. These counts move charge from anions to cations, so they compare only between sites with like neighbours, and to about 0.03 electron. In our tests an imbalance of under 0.2 electron followed the gradient poorly.", "Where the asymmetry is near 1, Vzz's sign and axis say little."]}, "run_times": {"this_property": ["r²SCAN single point with electric field gradients (26 atoms, 150 k-points): 11 s on 16 vCPUs (AMD EPYC).", "r²SCAN single point (26 atoms, 150 k-points): 22 s on 16 vCPUs (AMD EPYC).", "Together these used 8.8 vCPU-minutes."]}}